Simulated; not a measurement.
{"material": "amorphous Y₀.₆Al₀.₄O₁.₅ on InGaAs₂", "family": "amorphous insulators on silicon, germanium and other cubic channels", "design": {"channel": "InGaAs2", "host": "Y", "guest": "Al", "share": 0.4, "nitrogen": 0}, "what": "one cell of amorphous Y₀.₆Al₀.₄O₁.₅", "formula": "Al17Y25O63", "method": "Quenched from the melt with the learned potential PET-MAD, which also gave the vibrations, and relaxed with its cell in r²SCAN (our DFT code). The gap with vibrations is from one snapshot, so its difference from the gap at rest is noisy. A gap is at Γ. It passes over one filled level for every 20 anions, and up to as many empty ones that are spread over fewer than ten atoms. The optical permittivity is from r²SCAN in VASP.", "check_against_measurements": {"summary": "This method failed its check, against internal photoemission from one group on 12 channels and photoemission from seven groups on silicon. Between channels, a change in the insulator's conduction edge over the channel's valence edge was 0.68 eV off (root mean square), where 0.5 was allowed and predicting no change gives 0.70. A change of insulator was 0.69 eV off for electrons, against 0.64, and 0.87 for holes, against 0.92. Without silica, both were about twice as far off as predicting no change. Against internal photoemission, the conduction edges of insulators other than silica lay 0.5 eV too low on silicon, on average, and 0.5 eV too high on germanium. Barriers for holes were 0.7 eV too high on average, and Al₂O₃'s and HfO₂'s on silicon 0.9 to 2.3 eV too high. Nine of the alloy channels weren't compared, SiGe among them. The channel's gap, which the barrier for electrons subtracts, is unchecked, as are the density, the permittivity and the bonds.", "properties": {}}, "caveats": ["By our own rule, a cell is partly crystallised if its cations' strongest Bragg peak is over half a perfect crystal's. Glassy ones have 0.15 to 0.4 of it, and some lie between.", "The hybrid's gaps of these glasses can miss those of real films by about 2 eV either way. Silica's is 9.9 eV against a measured 8.9 (Afanas'ev and Stesmans, 2000)."], "quench_ps": 13.8, "partly_crystallised": false, "density_g_cm3": 4.329, "optical_permittivity_zz": 3.357, "gap_ev": {"r2scan": 4.451, "hse06": 5.461, "dielectric_dependent_pbe0": 6.645, "dielectric_dependent_pbe0_with_vibrations": 6.42}, "cations": {"Al": {"anions_around": 4.235, "median_bond_angstrom": 1.77}, "Y": {"anions_around": 6.56, "median_bond_angstrom": 2.296}}, "largest_force_left_ev_angstrom": 0.032, "structure_from_learned_potential": {"lattice_angstrom": [[11.269, 0.0, 0.0], [0.0, 11.269, 0.0], [0.0, 0.0, 11.269]], "sites_fractional": [["O", 0.2535, 0.6143, 0.1116], ["Y", 0.6683, 0.192, 0.5481], ["O", 0.2925, 0.3963, 0.9259], ["O", 0.1694, 0.8882, 0.8813], ["O", 0.0845, 0.5169, 0.2427], ["O", 0.1918, 0.6201, 0.4855], ["Al", 0.6575, 0.2423, 0.2329], ["Al", 0.7916, 0.7244, 0.3554], ["Y", 0.2348, 0.121, 0.5432], ["Al", 0.4838, 0.9424, 0.5248], ["Al", 0.2528, 0.9294, 0.0114], ["Al", 0.9306, 0.5282, 0.2731], ["Y", 0.5339, 0.0178, 0.0539], ["O", 0.6149, 0.0197, 0.4804], ["O", 0.5678, 0.4464, 0.9254], ["O", 0.4627, 0.4473, 0.6619], ["Al", 0.7215, 0.6634, 0.8138], ["O", 0.4721, 0.605, 0.394], ["O", 0.2949, 0.2221, 0.1153], ["Y", 0.2513, 0.9242, 0.3044], ["O", 0.6717, 0.0014, 0.9209], ["O", 0.9744, 0.2427, 0.7695], ["Y", 0.6886, 0.5758, 0.0669], ["Al", 0.2315, 0.6386, 0.635], ["O", 0.8478, 0.4136, 0.339], ["O", 0.9063, 0.886, 0.5089], ["O", 0.5847, 0.6099, 0.7672], ["O", 0.3266, 0.4098, 0.258], ["O", 0.9129, 0.6323, 0.4015], ["Y", 0.9479, 0.2596, 0.9827], ["Y", 0.0392, 0.0567, 0.8092], ["Al", 0.9249, 0.2151, 0.6181], ["O", 0.0559, 0.2519, 0.1632], ["Y", 0.3342, 0.2042, 0.9151], ["O", 0.605, 0.2906, 0.3745], ["O", 0.5481, 0.8603, 0.6461], ["O", 0.1328, 0.1845, 0.9264], ["O", 0.2365, 0.1234, 0.3249], ["Al", 0.0627, 0.789, 0.8111], ["O", 0.5455, 0.1354, 0.2139], ["Y", 0.7531, 0.9006, 0.6252], ["O", 0.344, 0.8469, 0.1215], ["Y", 0.5396, 0.7629, 0.279], ["Y", 0.1363, 0.368, 0.7783], ["O", 0.9906, 0.0322, 0.3107], ["Y", 0.7336, 0.9942, 0.3183], ["O", 0.1252, 0.7515, 0.6736], ["Al", 0.9909, 0.8965, 0.2283], ["O", 0.6546, 0.3669, 0.1373], ["O", 0.5524, 0.2415, 0.6886], ["Al", 0.6126, 0.3155, 0.9916], ["O", 0.89, 0.0805, 0.9346], ["O", 0.3622, 0.9967, 0.6101], ["Y", 0.4029, 0.5401, 0.8272], ["O", 0.0328, 0.4339, 0.9481], ["O", 0.379, 0.247, 0.4942], ["O", 0.1718, 0.9997, 0.1267], ["O", 0.0071, 0.3101, 0.5128], ["O", 0.141, 0.9427, 0.4682], ["O", 0.689, 0.5158, 0.5426], ["Al", 0.4157, 0.3015, 0.6365], ["O", 0.1032, 0.7917, 0.2786], ["O", 0.8854, 0.5808, 0.1331], ["O", 0.7759, 0.0872, 0.703], ["O", 0.7969, 0.5303, 0.8596], ["O", 0.77, 0.7257, 0.6839], ["Y", 0.2798, 0.5748, 0.3211], ["Y", 0.0561, 0.6702, 0.097], ["Y", 0.3993, 0.24, 0.3005], ["Y", 0.943, 0.2413, 0.332], ["O", 0.3692, 0.0009, 0.9334], ["O", 0.018, 0.6715, 0.9018], ["Al", 0.7528, 0.1178, 0.8545], ["Y", 0.0559, 0.762, 0.4829], ["O", 0.2334, 0.5218, 0.7303], ["Al", 0.9887, 0.0139, 0.4763], ["O", 0.4202, 0.8807, 0.393], ["Al", 0.3739, 0.7021, 0.0593], ["O", 0.3718, 0.701, 0.6579], ["O", 0.6755, 0.7873, 0.4392], ["O", 0.982, 0.8527, 0.0804], ["Al", 0.9531, 0.5367, 0.8536], ["Y", 0.2039, 0.4039, 0.0987], ["O", 0.6304, 0.9056, 0.1841], ["Y", 0.6527, 0.4144, 0.7397], ["O", 0.8601, 0.1264, 0.4797], ["O", 0.6987, 0.6318, 0.2657], ["O", 0.5151, 0.1993, 0.9808], ["O", 0.7408, 0.2664, 0.9096], ["O", 0.5062, 0.6506, 0.1204], ["O", 0.2857, 0.2414, 0.712], ["Y", 0.3814, 0.862, 0.7642], ["O", 0.7188, 0.7317, 0.9528], ["O", 0.7963, 0.3186, 0.6243], ["O", 0.9386, 0.884, 0.801], ["Y", 0.8913, 0.471, 0.547], ["Y", 0.5563, 0.6662, 0.5846], ["Al", 0.1729, 0.1467, 0.1746], ["O", 0.9906, 0.4993, 0.7085], ["O", 0.8517, 0.8422, 0.2754], ["O", 0.3751, 0.7231, 0.9071], ["Y", 0.8308, 0.8865, 0.9675], ["O", 0.0424, 0.0915, 0.6103], ["O", 0.7896, 0.1652, 0.2324], ["Y", 0.6268, 0.4817, 0.3688]]}, "structure_after_r2scan": {"lattice_angstrom": [[10.94, 0.116, -0.328], [0.116, 11.749, -0.066], [-0.328, -0.066, 11.021]], "sites_fractional": [["O", 0.2499, 0.6155, 0.102], ["Y", 0.6594, 0.1912, 0.5415], ["O", 0.2961, 0.3931, 0.9181], ["O", 0.1534, 0.8911, 0.8878], ["O", 0.0969, 0.5176, 0.2351], ["O", 0.1824, 0.6326, 0.4794], ["Al", 0.6469, 0.2362, 0.2443], ["Al", 0.7882, 0.7046, 0.3482], ["Y", 0.2411, 0.1122, 0.5601], ["Al", 0.496, 0.9438, 0.5259], ["Al", 0.2509, 0.9322, 0.0138], ["Al", 0.9419, 0.5184, 0.268], ["Y", 0.5342, 0.0337, 0.0564], ["O", 0.6339, 0.0131, 0.4952], ["O", 0.5729, 0.4562, 0.9349], ["O", 0.4754, 0.4087, 0.6829], ["Al", 0.7275, 0.6642, 0.8018], ["O", 0.4643, 0.6379, 0.3786], ["O", 0.2847, 0.24, 0.1257], ["Y", 0.2491, 0.943, 0.3163], ["O", 0.6457, 0.0118, 0.894], ["O", 0.9809, 0.2458, 0.7822], ["Y", 0.6885, 0.5884, 0.0518], ["Al", 0.2269, 0.6485, 0.6329], ["O", 0.8819, 0.3992, 0.3313], ["O", 0.8963, 0.9012, 0.5163], ["O", 0.5905, 0.5993, 0.7515], ["O", 0.3646, 0.4276, 0.2791], ["O", 0.9152, 0.6165, 0.3986], ["Y", 0.9357, 0.2705, 0.9715], ["Y", 0.0118, 0.0507, 0.823], ["Al", 0.9228, 0.2107, 0.6283], ["O", 0.0365, 0.2477, 0.1554], ["Y", 0.3262, 0.2075, 0.9218], ["O", 0.5998, 0.299, 0.3798], ["O", 0.561, 0.8537, 0.6447], ["O", 0.1293, 0.1572, 0.9541], ["O", 0.233, 0.1305, 0.3597], ["Al", 0.05, 0.7922, 0.8128], ["O", 0.5252, 0.1385, 0.2241], ["Y", 0.7625, 0.9027, 0.6501], ["O", 0.3438, 0.8404, 0.1172], ["Y", 0.5375, 0.7765, 0.2602], ["Y", 0.1294, 0.3731, 0.7366], ["O", 0.9771, 0.0157, 0.3147], ["Y", 0.7591, 0.978, 0.3391], ["O", 0.112, 0.7514, 0.6741], ["Al", 0.9924, 0.8881, 0.23], ["O", 0.6458, 0.3608, 0.1532], ["O", 0.5852, 0.2093, 0.7276], ["Al", 0.6081, 0.3258, 0.0004], ["O", 0.8648, 0.0917, 0.9442], ["O", 0.3734, 0.9859, 0.6165], ["Y", 0.4075, 0.5349, 0.8182], ["O", 0.0419, 0.4345, 0.9452], ["O", 0.4268, 0.2083, 0.5205], ["O", 0.1812, 0.0079, 0.1338], ["O", 0.0251, 0.3057, 0.5462], ["O", 0.1397, 0.94, 0.479], ["O", 0.6794, 0.5202, 0.5036], ["Al", 0.44, 0.2671, 0.667], ["O", 0.1185, 0.7935, 0.276], ["O", 0.886, 0.58, 0.13], ["O", 0.802, 0.0976, 0.705], ["O", 0.8017, 0.5378, 0.8649], ["O", 0.7724, 0.7182, 0.668], ["Y", 0.2753, 0.59, 0.3203], ["Y", 0.0499, 0.6772, 0.098], ["Y", 0.3881, 0.2422, 0.3186], ["Y", 0.9521, 0.2264, 0.3309], ["O", 0.3644, 0.0064, 0.941], ["O", 0.0213, 0.6714, 0.8984], ["Al", 0.7164, 0.136, 0.836], ["Y", 0.0423, 0.7671, 0.4727], ["O", 0.234, 0.5229, 0.7111], ["Al", 0.9921, 0.0145, 0.4916], ["O", 0.433, 0.8964, 0.3836], ["Al", 0.3643, 0.7026, 0.0476], ["O", 0.3754, 0.7021, 0.6471], ["O", 0.6773, 0.7883, 0.4196], ["O", 0.9717, 0.856, 0.0779], ["Al", 0.9618, 0.5384, 0.8529], ["Y", 0.2107, 0.4197, 0.0898], ["O", 0.6597, 0.9133, 0.1618], ["Y", 0.6678, 0.4129, 0.7513], ["O", 0.8696, 0.1313, 0.4827], ["O", 0.6892, 0.6248, 0.2532], ["O", 0.5163, 0.2089, 0.9849], ["O", 0.7339, 0.2814, 0.9098], ["O", 0.5045, 0.6526, 0.107], ["O", 0.294, 0.2319, 0.7201], ["Y", 0.4002, 0.8527, 0.7613], ["O", 0.7137, 0.742, 0.9369], ["O", 0.7901, 0.318, 0.6195], ["O", 0.9149, 0.8823, 0.8066], ["Y", 0.878, 0.4619, 0.5295], ["Y", 0.572, 0.673, 0.5643], ["Al", 0.1545, 0.1542, 0.1159], ["O", 0.9783, 0.4997, 0.7023], ["O", 0.8732, 0.8152, 0.2922], ["O", 0.3661, 0.7157, 0.8928], ["Y", 0.7984, 0.9053, 0.9841], ["O", 0.05, 0.0868, 0.6291], ["O", 0.7784, 0.1542, 0.2496], ["Y", 0.5788, 0.4836, 0.3288]]}, "run_times": ["r²SCAN and HSE06 on the channel's crystal in our DFT code (8 atoms): 279 s on 16 vCPUs (AMD EPYC).", "melt, quench and vibrations of the glass with PET-MAD, 6 runs (105 atoms): 1,989 to 2,184 s each on 4 vCPUs (AMD EPYC).", "r²SCAN relaxation of the glass in our DFT code, 6 runs (105 atoms): 94 to 702 s each on 16 vCPUs (AMD EPYC, Intel Xeon).", "levels of the glass in our DFT code, once with HSE06 and twice with dielectric-dependent PBE0, 6 runs (105 atoms): 182 to 399 s each on 16 vCPUs (AMD EPYC, Intel Xeon).", "melt and quench of the insulator on the channel with PET-MAD, 10 runs (250 atoms): 580 to 1,477 s each on 16 vCPUs (AMD EPYC, Intel Xeon).", "r²SCAN relaxation of the stack in our DFT code, 10 runs (250 atoms): 244 to 751 s each on 16 vCPUs (AMD EPYC, Intel Xeon)."]}